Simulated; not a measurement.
{"formula": "C13H11ClCuN3", "space_group": "Cmc2_1", "property": "point defect", "of": {"defect": "Cl vacancy"}, "method": {"name": "r²SCAN+rVV10 supercell at one k-point, searched from several starting structures in PBEsol, corrected for its size, and set against HSE06's band edges", "program": "VASP 6.6.1, with our DFT code for the band edges and the permittivity, and pydefect 0.10.1 for the correction", "known_error": "Seven anion vacancies' levels were 0.6 eV from measured ones on average; formation energies were 0.5 eV off for Schottky and Frenkel pairs, nearly all in halides, and a like calculation of neutral oxygen vacancies was 0.8 eV off."}, "notes": ["Charges from +3 to −1 were calculated, in a supercell of 116 atoms whose images lie 11.5 Å apart. There, at one mean-value k-point, away from Γ, VASP relaxed 13 defect structures with PBEsol, and then, with r²SCAN+rVV10, the best at each charge that the defect held. A relaxation stops, often at its first step in the second functional, once it is predicted to gain under 4 meV more in the first or 8 meV in the second, and that gain is counted. One that runs out of steps may have up to 50 meV left. The size correction (after Kumagai and Oba) uses a static permittivity of 3.7 to 7.7 by axis.", "Only the nearest neighbours are listed, so longer bonds may be left out.", "The remaining notes are on the crystal's structure and ground state.", "r²SCAN binds monovalent Cu in halides too weakly against divalent Cu and the metal, by 0.3 to 0.5 eV for each Cu atom in our tests against measurement. So it makes the real CuCl, CuBr and CuI unstable, and halides with less Cu too stable.", "r²SCAN+rVV10 puts Cu's and Ag's filled d levels too high, so such a compound's gap is typically 0.6 to 1.1 eV too narrow, and can close."], "caution": "Some of these results are doubtful; see the notes after them.", "structure": {"cell": {"a": 13.833, "b": 11.519, "c": 7.121}, "sites": [["Cu", "4a", 0, 0.1105, 0.0022], ["C", "4a", 0, 0.4906, 0.2332], ["C", "8b", 0.0852, 0.3202, 0.1176], ["C", "8b", 0.0874, 0.4351, 0.196], ["C", "8b", 0.1724, 0.263, 0.0785], ["C", "8b", 0.1789, 0.4867, 0.2321], ["C", "8b", 0.2371, 0.0699, 0.6915], ["C", "8b", 0.2392, 0.1837, 0.6115], ["N", "4a", 0, 0.2661, 0.0797], ["N", "8b", 0.1537, 0.2384, 0.5751], ["H", "4a", 0, 0.4219, 0.7903], ["H", "8b", 0.0964, 0.1861, 0.5489], ["H", "8b", 0.157, 0.3093, 0.4917], ["H", "8b", 0.1699, 0.1766, 0.0172], ["H", "8b", 0.1676, 0.0297, 0.7197], ["H", "8b", 0.1805, 0.4268, 0.7925], ["Cl", "4a", 0, 0.054, 0.3749]], "relaxed_in": "r²SCAN+rVV10", "starting_structure": "a measured one from the Crystallography Open Database"}, "values": {"stable_charges": null, "transition_levels": null, "formation_energy_with_fermi_level_at_valence_band_top_eV": null, "formation_energy_with_fermi_level_in_mid_gap_eV": null}, "ground_state": {"method": "r²SCAN+rVV10", "program": "our DFT code", "energy_above_hull_meV_per_atom": 166, "magnetic_order": "none"}, "notes_on_the_results": {"notes": ["The band edges are HSE06's, by our DFT code, 2.5 eV apart. Aligned by the mean electrostatic potential, HSE06's valence-band top lies 0.72 eV below r²SCAN+rVV10's, and its conduction-band bottom 0.25 eV above r²SCAN+rVV10's, whose gap is 1.51 eV with the supercell's settings. Unless it is said below, a deep level stays put while those edges move, so its depth changes by that edge's shift.", "The defect's levels aren't settled, since at a charge of +2, +1, 0 and −1 a run didn't finish or didn't settle.", "The study goes on without counting those runs of the defect, so none of the numbers below is settled. That leaves no calculated state at a charge of +2, 0 and −1, though one there may be stable. It may lie far lower, so any formation energy below may be far too high, and any charge beyond those that were calculated is a guess. As the Fermi level rises through the gap, the defect's charge goes from +1 to 0. (+1/0) isn't settled: at a charge of 0, a state that holds its electron may be missing. It isn't known whether the defect can turn negative.", "At a charge of +1, one Cu atom nearby moves 1.0 Å away from the site, and then has 1 N at 1.85 Å and 1 Cl at 2.08 Å.", "Formation energy, not settled: 1.15 eV with the Fermi level in mid-gap (−0.09 eV at the valence-band top and 2.13 eV or less at the conduction-band bottom), with a chemical potential, counted from the element at 0 K, of −2.46 eV for Cl, in equilibrium with elemental C, solid CH₄ from the Materials Project, solid NH₃ from the Materials Project and solid NH₄Cl from the Materials Project. By these energies the crystal can't form from Cl₂, H₂ and N₂ at 1000 K and 1 bar (−1.20 eV for Cl, −0.71 eV for H and −1.03 eV for N), so, of the growths that its competing phases allow, the one that needs the least of those gases is taken, whether or not it is the best. Where the energy is below zero, the defect would form until it had moved the Fermi level. These energies put the crystal 166 meV per atom above its competing phases of other formulas, so it is taken as level with them, which narrows the chemical potentials' range or fixes them.", "At a charge of +2, +1, 0 and −1 at least one starting structure didn't settle, or rearranged the whole cell, and is left out.", "These further numbers aren't settled. With a calculated band mass of 5.6 free-electron masses, a hydrogen-like model would bind the electron at a charge of 0 by roughly 3.3 eV, though it doesn't hold for so tight an orbit.", "The remaining notes are on the crystal's structure and ground state.", "Its volume ends 5% smaller than in the measured structure from which it began. The calculation leaves out thermal and zero-point expansion."]}, "run_times": {"this_property": ["Our DFT code, r²SCAN single point (58 atoms, 16 k-points): 22 s on 4 vCPUs (AMD EPYC).", "Our DFT code, r²SCAN single point (58 atoms, 64 k-points): 21 s on 16 vCPUs (AMD EPYC).", "Our DFT code, r²SCAN single point with band energies, 2 runs (58 atoms, 16 k-points): 21 s (bands at 23 k-points) and 37 s (bands at 47 k-points) on 16 vCPUs (AMD EPYC).", "Our DFT code, HSE06 single point with band energies (58 atoms, 36 k-points, bands at 3 k-points): 4.4 min on 32 vCPUs (Intel Xeon).", "Our DFT code, r²SCAN single point with band energies (58 atoms, 36 k-points, bands at 4 k-points): 17 s on 16 vCPUs (Intel Xeon).", "Our DFT code, r²SCAN DFPT Γ-point phonons, permittivity and Born charges with their ground state (58 atoms, 32 k-points, further k-points of its own for the field's response): 3.2 min on 16 vCPUs (Intel Xeon).", "pydefect, finite-size charge corrections, 9 runs: 2 to 3 s each on 4 vCPUs, summing to 22 s.", "Its runs, timed or not, include those on the perfect crystal, and any on an element, but not those behind its hull of competing phases."]}}